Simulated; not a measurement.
{"formula": "SrCa3S4", "space_group": "Cmmm", "property": "large polarons", "method": {"name": "r²SCAN, by Fröhlich's model and Feynman's solution of it, from the band masses, the Born charges and the vibrations at Γ", "program": "dft", "known_error": "In our tests on six simple semiconductors and halides, the electrons' coupling lay within 20% of the value that follows from measurements in five (listed by Devreese, arXiv:cond-mat/0004497) and was half of it in CuCl (whose measured phonon we took from memory), and holes, edges of d or f bands and compounds of Pb, Bi or Po weren't tested."}, "notes": ["Masses are in electron masses, at the polar phonons' energy from each band edge, and α is the Fröhlich coupling. The model leaves out short-range forces, which can trap a carrier whatever its α.", "Here k is in the reciprocal vectors of the cell that is given.", "The remaining notes are on the crystal's structure and ground state.", "The gap in r²SCAN is typically 20 to 30% too narrow, by our tests."], "structure": {"cell": {"a": 8.187, "b": 11.575, "c": 4.09}, "sites": [["Sr", "2a", 0, 0, 0], ["Ca", "2b", 0.5, 0, 0], ["Ca", "4f", 0.25, 0.25, 0.5], ["S", "4h", 0.259, 0, 0.5], ["S", "4i", 0, 0.2545, 0]], "relaxed_in": "r²SCAN", "starting_structure": "a calculated one from the Alexandria database"}, "values": {"electron_frohlich_coupling": null, "electron_polaron_binding_meV": null, "electron_polaron_mass_m_e": null, "hole_frohlich_coupling": 2.11, "hole_polaron_binding_meV": 88, "hole_polaron_mass_m_e": 1.3, "mean_longitudinal_polar_phonon_meV": 41}, "ground_state": {"method": "r²SCAN", "program": "dft", "energy_above_hull_meV_per_atom": 15, "magnetic_order": "none"}, "notes_on_the_results": {"notes": ["ε∞ is 4.51 and ε₀ is 11.0, and 1/ε∞ − 1/ε₀, as a mean over directions, is 0.131. The longitudinal polar modes that screen most lie at about 42 meV.", "Electrons, at the zone-boundary point k = (0, 1, 0.5): the conductivity mass is 0.44, and α uses ⟨√m⟩² = 0.47, over 2 bands. Summed over the polar modes, α is 1.65, and with a mean phonon of 41 meV the length √(ħ/2mω) is 14.1 Å. The polaron is bound by 68.7 meV, and its mass is 0.61. The bands' mixing, which is left out, would make the polaron heavier. None of these numbers for the electrons counts as a value, since in r²SCAN another valley at Γ, or a flat stretch of the band, lies within 0.05 eV of their edge, and the model leaves that out.", "Holes, at Γ: the conductivity mass is 0.87, and α uses ⟨√m⟩² = 0.77, over 3 bands. Summed over the polar modes, α is 2.11, and with a mean phonon of 41 meV the length √(ħ/2mω) is 11.0 Å. The polaron is bound by 88.4 meV, and its mass is 1.3. The bands' mixing, which is left out, would make the polaron heavier. By direction and band, the masses run from about 0.25 to 1.3 or more, so one mass stands for them only roughly."]}, "run_times": {"this_property": ["r²SCAN DFPT Γ-point phonons, permittivity and Born charges with their ground state (8 atoms, 80 k-points, further k-points of its own for the field's response): 25 s on 16 vCPUs (Intel Xeon).", "r²SCAN single point with band energies, 4 runs (8 atoms, 54 k-points): from 13 s (bands at 4 k-points) to 26 s (bands at 56 k-points) on 4 vCPUs (Intel Xeon), summing to 78 s.", "Together these used 12 vCPU-minutes."]}}